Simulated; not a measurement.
{"formula": "W2TeSeS2", "space_group": "P3m1", "property": "relaxed structure and formation energy", "method": {"name": "r²SCAN+rVV10", "program": "our DFT code", "known_error": "On layered crystals in our tests, it missed measured formation enthalpies by 0.08 eV per atom and volumes by 1.9% on average. Its competing phases and elements may have used any of our builds. Put on one zero, their energies agreed within 0.13 meV per atom in nine of ten, but about one magnetic run in fifty ended in another state."}, "notes": ["The hull is built from a list of measured and predicted phases of these elements, in the same method. Most of those were relaxed by a learned potential and then loosely by DFT, which in a few left the potential's cell as it was.", "In our tests the cohesive energies of 22 transition metals missed by 0.4 eV per atom on average, and a compound carries its elements' errors in proportion.", "A label such as W1 counts that element's sites, in the structure's order."], "caution": "Some of these results are doubtful; see the notes after them.", "values": {"formation_energy_eV_per_atom": -0.573, "energy_above_hull_meV_per_atom": 68, "cohesive_energy_eV_per_atom": 5.26, "band_gap_eV": 0.0, "states_at_fermi_level_per_eV_per_atom": 0.05, "unenhanced_sommerfeld_coefficient_mJ_per_K2_per_mol_of_atoms": 0.12, "density_g_per_cm3": 8.65, "volume_Å3_per_atom": 20.43, "magnetic_order": "none", "formation_energy_with_spin_orbit_eV_per_atom": -0.547, "band_gap_with_spin_orbit_eV": 0.0, "states_at_fermi_level_with_spin_orbit_per_eV_per_atom": 0.06, "dimensions_of_bonding": 2, "is_polar": true, "nearest_neighbours_Å": {"W–S": 2.43, "W–Se": 2.53, "W–Te": 2.69}, "neighbours": {"W1 and W3": "6 S at 2.43 Å and 6 W at 3.28 Å [WS₆ trigonal prism]", "W2": "6 Se at 2.53 Å and 6 W at 3.28 Å [WSe₆ trigonal prism]", "W4": "6 Te at 2.69 Å and 6 W at 3.28 Å [WTe₆ trigonal prism]", "Te1 and Te2": "3 W at 2.69 Å", "Se1 and Se2": "3 W at 2.53 Å", "S1, S2, S3 and S4": "3 W at 2.43 Å"}, "lowest_mixture_of_other_formulas": [{"formula": "WS2", "space_group": "P6_3/mmc", "share_of_atoms": 0.5, "formation_energy_eV_per_atom": -0.916, "structure_is_from": "the Materials Project"}, {"formula": "WSe2", "space_group": "P6_3/mmc", "share_of_atoms": 0.25, "formation_energy_eV_per_atom": -0.614, "structure_is_from": "the Materials Project"}, {"formula": "WTe2", "space_group": "Pmn2_1", "share_of_atoms": 0.25, "formation_energy_eV_per_atom": -0.115, "structure_is_from": "the Materials Project"}], "energy_above_that_mixture_meV_per_atom": 68}, "structure": {"cell": {"a": 3.284, "c": 26.255}, "sites": [["W", "1a", 0, 0, 0], ["W", "1a", 0, 0, 0.4771], ["W", "1b", "1/3", "2/3", 0.2345], ["W", "1b", "1/3", "2/3", 0.743], ["Te", "1a", 0, 0, 0.6704], ["Te", "1a", 0, 0, 0.8156], ["Se", "1b", "1/3", "2/3", 0.4135], ["Se", "1b", "1/3", "2/3", 0.5408], ["S", "1a", 0, 0, 0.1764], ["S", "1a", 0, 0, 0.2926], ["S", "1b", "1/3", "2/3", 0.0581], ["S", "1b", "1/3", "2/3", 0.9419]], "relaxed_in": "r²SCAN+rVV10", "before_relaxation": {"source": "a calculated one from the Alexandria database", "space_group": "P3m1", "cell": {"a": 3.306, "c": 29.127}, "sites": [["W", "1a", 0, 0, 0], ["W", "1a", 0, 0, 0.4814], ["W", "1b", "1/3", "2/3", 0.2387], ["W", "1b", "1/3", "2/3", 0.7416], ["Te", "1a", 0, 0, 0.6754], ["Te", "1a", 0, 0, 0.8077], ["Se", "1b", "1/3", "2/3", 0.4234], ["Se", "1b", "1/3", "2/3", 0.5394], ["S", "1a", 0, 0, 0.1861], ["S", "1a", 0, 0, 0.2914], ["S", "1b", "1/3", "2/3", 0.0526], ["S", "1b", "1/3", "2/3", 0.9474]]}}, "notes_on_the_results": {"notes": ["DFT reaches this structure both by itself and after a learned potential has taken the relaxation's first steps. No distortion of lower symmetry was looked for, except any that an order of spins or orbitals brings, so the crystal may be unstable against one.", "The values with spin–orbit coupling rest on a further run, with no atom moved. All the others leave it out. In our tests on six compounds, our DFT code and VASP differed by 0.01 eV per atom on average in the coupling's effect on the formation energy. The coupling's change in the states at the Fermi level is only rough, above all near a band's edge, since its tetrahedra aren't corrected for the bands' curvature. The states vary steeply with energy near the Fermi level, so their average can be far from the density at that level itself.", "The states at the Fermi level are averaged over about 0.1 eV. Its bands overlap so little that this average may be what gives it most of them, so they and the Sommerfeld coefficient are only rough.", "Through their 6 S, W1 and W3 each share edges with 6 W. Through its 6 Se, W2 shares edges with 6 W. Through its 6 Te, W4 shares edges with 6 W.", "The strongest bonds, judged by their lengths, form layers, and the shortest contact between those is S–S at 3.64 Å.", "The formation energy is relative to bcc W, trigonal Te, trigonal Se and orthorhombic S₈.", "Another structure of this formula, one from the Materials Project in space group P3m1 too but with its atoms arranged differently, lies 19 meV per atom above the crystal.", "No lower state came from starting with parallel spins.", "Any gap is under 0.05 eV, as the valence and conduction bands touch or nearly do. They are at most 0.01 eV apart.", "With spin–orbit coupling any gap is at most 0.02 eV.", "Its bands, in r²SCAN+rVV10, touch or overlap only slightly, and that functional can close a real gap.", "The ground state's energy and bands, with and without spin–orbit coupling, are from runs with 0.005 eV of smearing, since a wider one can hold a slight gap open. Its structure was relaxed with 0.05 eV."]}, "run_times": {"relaxation_and_ground_state": ["The learned potential PET-MAD, first guess at the structure, which DFT may not use (12 atoms): 9 s on 4 vCPUs (Intel Xeon).", "Our DFT code, r²SCAN+rVV10 single point, 5 runs (12 atoms): from 13 s (144 k-points, light settings) to 27 s (288 k-points) on 4 vCPUs (AMD EPYC), summing to 91 s.", "Our DFT code, r²SCAN+rVV10 single point, 2 runs (12 atoms, 144 k-points, spin-polarised, light settings): 8 to 13 s each on 16 vCPUs (AMD EPYC).", "Our DFT code, r²SCAN+rVV10 relaxation, 3 runs (12 atoms): from 9 s (225 k-points, 2 steps) to 15 s (144 k-points, 7 steps) on 16 vCPUs (AMD EPYC), summing to 36 s.", "Our DFT code, r²SCAN+rVV10 relaxation, 2 runs (12 atoms, 49 k-points): 13 s (2 steps) and 24 s (6 steps) on 4 vCPUs (AMD EPYC).", "Our DFT code, r²SCAN+rVV10 single point with band energies, 2 runs (12 atoms, 225 k-points): 15 s (bands at 30 k-points) and 19 s (bands at 104 k-points) on 16 vCPUs.", "Our DFT code, r²SCAN+rVV10+SOC single point with band energies, 2 runs (12 atoms, 144 k-points): 14 s (bands at 10 k-points) and 2.0 min (with a search for the band edges over many further k-points) on 16 vCPUs.", "Our DFT code, r²SCAN+rVV10+SOC single point with density of states, 2 runs (12 atoms, 144 k-points, 1,152-point k-mesh for the density of states): 2.3 to 3.4 min each on 16 vCPUs.", "Our DFT code, r²SCAN+rVV10 single point (12 atoms, 450 k-points): 2.8 min on 4 vCPUs (Intel Xeon).", "Our DFT code, r²SCAN+rVV10 single point with band energies, 4 runs (12 atoms, 225 k-points): from 34 s (bands at 61 k-points) to 4.9 min (bands at 388 k-points) on 4 vCPUs (Intel Xeon), summing to 7.0 min.", "Our DFT code, r²SCAN+rVV10 single point with density of states (12 atoms, 144 k-points, 1,152-point k-mesh for the density of states): 2.9 min on 4 vCPUs (Intel Xeon).", "Our DFT code, r²SCAN+rVV10+SOC single point with band energies (12 atoms, 144 k-points, bands at 10 k-points): 2.3 min on 4 vCPUs (Intel Xeon).", "Together these used 3.7 vCPU-hours."]}}